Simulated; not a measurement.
{"formula": "Ba3SrS4", "space_group": "P4/mmm", "property": "relaxed structure and formation energy", "method": {"name": "r²SCAN+rVV10", "program": "dft", "known_error": "On compounds with a large volume per atom in our tests, it missed measured formation enthalpies by 0.06 eV per atom and volumes by 1.7% on average. Its competing phases and elements may have used one too. Put on one zero, their energies agreed within 0.13 meV per atom in nine of ten, but about one magnetic run in fifty ended in another state."}, "notes": ["A learned potential took the relaxation's first steps, and DFT finished it. No distortion of lower symmetry was looked for, except any that an order of spins or orbitals brings, so the crystal may be unstable against one.", "The hull is built from a list of measured and predicted phases of these elements, in the same method. Most of those were relaxed by a learned potential and then loosely by DFT, which in a few left the potential's cell as it was.", "A label such as Ba1 counts that element's sites, in the structure's order.", "The formation energy is relative to bcc Ba, fcc Sr (ferromagnetic in r²SCAN+rVV10, unlike the real metal; the moments lower that metal by about 8 meV per Sr atom) and orthorhombic S₈.", "The gap in r²SCAN+rVV10 is typically 20 to 30% too narrow, by our tests."], "structure": {"cell": {"a": 4.464, "c": 12.599}, "sites": [["Ba", "1a", 0, 0, 0], ["Ba", "2h", 0.5, 0.5, 0.254], ["Sr", "1b", 0, 0, 0.5], ["S", "1c", 0.5, 0.5, 0], ["S", "1d", 0.5, 0.5, 0.5], ["S", "2g", 0, 0, 0.2575]], "relaxed_in": "r²SCAN+rVV10", "before_relaxation": {"source": "a calculated one from the Open Quantum Materials Database", "space_group": "P4/mmm", "cell": {"a": 4.502, "c": 12.69}, "sites": [["Ba", "1a", 0, 0, 0], ["Ba", "2h", 0.5, 0.5, 0.254], ["Sr", "1b", 0, 0, 0.5], ["S", "1c", 0.5, 0.5, 0], ["S", "1d", 0.5, 0.5, 0.5], ["S", "2g", 0, 0, 0.2579]]}}, "values": {"formation_energy_eV_per_atom": -2.439, "energy_above_hull_meV_per_atom": 20, "cohesive_energy_eV_per_atom": 5.05, "band_gap_eV": 2.51, "gap_is_direct": true, "least_direct_gap_eV": 2.51, "density_g_per_cm3": 4.15, "volume_Å3_per_atom": 31.39, "magnetic_order": "none", "dimensions_of_bonding": 3, "is_polar": false, "nearest_neighbours_Å": {"Sr–S": 3.05, "Ba–S": 3.1}, "neighbours": {"Ba1": "6 S (4 at 3.16 and 2 at 3.24 Å) [BaS₆ octahedron]", "Ba2": "6 S (1 at 3.10, 4 at 3.16 and 1 at 3.20 Å) [BaS₆ octahedron]", "Sr": "6 S (2 at 3.05 and 4 at 3.16 Å) [SrS₆ octahedron]", "S1": "6 Ba (4 at 3.16 and 2 at 3.20 Å)", "S2": "2 Ba at 3.10 Å and 4 Sr at 3.16 Å", "S3": "1 Sr at 3.05 Å and 5 Ba (4 at 3.16 and 1 at 3.24 Å)"}, "lowest_mixture_of_other_formulas": [{"formula": "BaS", "space_group": "Fm-3m", "share_of_atoms": 0.75, "formation_energy_eV_per_atom": -2.448, "structure_is_from": "the Materials Project"}, {"formula": "SrS", "space_group": "Fm-3m", "share_of_atoms": 0.25, "formation_energy_eV_per_atom": -2.489, "structure_is_from": "the Materials Project"}], "energy_above_that_mixture_meV_per_atom": 20}, "notes_on_the_results": {"notes": ["Through its 6 S, Ba1 shares edges with 12 Ba, and corners with 4 Ba (Ba–S–Ba 180°) and 2 Sr. Through its 6 S, Ba2 shares edges with 8 Ba and 4 Sr, and corners with 6 Ba (Ba–S–Ba 178 to 180°). Through its 6 S, Sr shares edges with 8 Ba and 4 Sr, and corners with 2 Ba and 4 Sr (Sr–S–Sr 180°).", "Another structure of this formula, one from Alexandria in space group Cmmm, lies 5 meV per atom below the crystal, which counts as a tie, and has nearly the same volume.", "No moments survive from a start with parallel spins.", "The band gap is direct, at Γ."]}, "run_times": {"relaxation_and_ground_state": ["The learned potential PET-MAD, first guess at the structure, which DFT may not use (8 atoms): 18 s on 4 vCPUs (AMD EPYC).", "r²SCAN+rVV10 single point, 2 runs (8 atoms): 9 s (144 k-points) and 11 s (36 k-points, spin-polarised) on 4 vCPUs (AMD EPYC).", "r²SCAN+rVV10 relaxation (8 atoms, 36 k-points, 4 steps): 7 s on 4 vCPUs (AMD EPYC).", "r²SCAN+rVV10 single point with band energies, 3 runs (8 atoms, 36 k-points): from 7 s (bands at 7 k-points) to 14 s (bands at 42 k-points) on 4 vCPUs, summing to 31 s.", "Together these used 5.1 vCPU-minutes."]}}